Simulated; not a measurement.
{"title": "Selective deposition: binding and first reactions of RuCp₂ [bis(cyclopentadienyl)ruthenium] on hydroxylated monoclinic HfO₂(-111), with 2.3 terminal OH and 2.3 bridging OH per nm²", "notation": "A star marks what is bound to the surface. Cp is cyclopentadienyl.", "series": [{"series": "Selective deposition: RuCp₂ [bis(cyclopentadienyl)ruthenium] on each surface", "what_changes": "the surface"}, {"series": "Selective deposition: each precursor on hydroxylated monoclinic HfO₂(-111), with 2.3 terminal OH and 2.3 bridging OH per nm²", "what_changes": "the precursor"}], "method": {"slab": "The slab was cut from the bulk crystal, with 3 trilayers, of which the lowest is held. Water was split on it, at places that were sought with the learned potential PET-MAD and ranked in r²SCAN+rVV10. Its back has the same ending, which is held too. For this record DFT relaxed all but the 45 held atoms of the slab's 126 (Hf₃₆H₁₂O₇₈), in a periodic cell of 11.87 by 12.09 Å at 114° (1.31 nm²) that is 32.5 Å high.", "dft": "Plane-wave PAW DFT, with a cutoff of 540 eV (around which the plane waves fade out), the Γ point alone, Gaussian smearing of 0.01 eV and a dipole correction. Each gas is one molecule in a box, at the same cutoff. Structures were converged on r²SCAN+rVV10's own forces, to 0.03 eV/Å unless a doubt says otherwise, by our optimiser, in which a learned potential only chooses the next point. Each energy is then a single point with a search for lower electronic states, magnetic ones included. The values in HSE06-D3(BJ), optB88-vdW, rev-vdW-DF2 and ωB97M-V are such single points on r²SCAN+rVV10's structures, and not those methods' own minima or saddles.", "search_for_poses": "Poses of the whole molecule were proposed by the learned potential PET-MAD-S 1.6.0 and another learned potential, from 240 starts and by brief heating. DFT relaxed 7 of the lowest. The bound state is the lowest that stayed whole, of those and of the reactions' own starts, and a lower one may exist.", "search_for_reactions": "The sorts of reaction were chosen by rule, from the molecule's groups and the face's sites. Each was searched with the potential PET-MAD (PET-MAD-S 1.6, learned from r²SCAN without spin), with D3(BJ) added, from many docked starts at a few sites of each kind and from the lowest poses, by climbing from half-made bonds and by driving them. A second search with a learned potential proposed further paths. DFT followed the likeliest paths of the likeliest sorts, going by their tops and by how firmly their products are held. A product is its own path's, and a lower one may lie at another site. A saddle has a negative curvature in DFT, and was followed down on both sides. No barrier was searched for between the gas, the bound state and a path's own start. A lower path, or another reaction altogether, may exist.", "warnings": "The optimiser's points go through the program's interface for dynamics, which can warn of a trajectory's energy whenever the search jumps to an unrelated structure. A real change of electronic state at a given structure shows against its single point, and is then listed as a doubt.", "states": "All of these are r²SCAN+rVV10's, unless a key names another method. An atom's number is its place in the cell, and a bonded neighbour is any atom within about 1.3 times the sum of the covalent radii, which at a saddle can be a mere contact. Energies count from the surface before the step, with any arriving gas far away. An imaginary wavenumber is from DFT's curvature along a direction that the optimiser's model gave, so its size is a lower limit. A slab's gap and edges are those of the whole thin slab at its k-points, surface states and underside included, so they aren't the material's own. Where a molecule has no bound empty level, its LUMO is a state of its box. The dipole is the whole cell's, and is positive where its positive end is on top. Lists of vibrations hold the other atoms still, and so can give a smaller imaginary one. Positions are those of the molecule and the atoms that hold it, with the vacuum along +z."}, "known_errors": ["This method's transition states missed our check against measurements: r²SCAN+rVV10 put 18 of 19, mostly of small molecules on silicon and metals, lower against the gas than experiments do, and was off by 0.38 eV on average (76% of their mean size, or 3.7 decades in a rate at 250 °C), and rev-vdW-DF2 by 0.30 eV (59%). A second check judged r²SCAN+rVV10's mean errors by pass marks that we fixed beforehand. Its measurements are mostly of small molecules, and its desorptions mostly of weakly bound ones, near 200 K. The 55 free-energy barriers to desorption from metals were 22% off, mostly too high, which passes, but is no better than guessing one value for all (rev-vdW-DF2 was 30% off, mostly too low, and misses). Without Au and Ag r²SCAN+rVV10's error is 32%, which would miss. The 31 on bare oxides and graphite were 18% off, which passes (rev-vdW-DF2 was 29% off, and misses). The 20 prefactors of desorption were 1.5 decades off, mostly too high, which only just passes, but is no better than guessing one value for all. The 16 free-energy barriers to a first reaction on metals were 26% off, mostly too low, which misses (rev-vdW-DF2 was 26% off, mostly too low, and misses). The 14 free-energy barriers to a layer's decomposition on metals were 51% off, mostly too high, which misses, and is no better than guessing one value for all (rev-vdW-DF2 was 50% off, and misses). The worst was four times too high, in a perfect layer that left its fragments no free site, and 3 more layers gave no value. The 10 chances that a precursor reacts at a collision were 4.2 decades off, too high in 8, which misses, and is no better than guessing one value for all (rev-vdW-DF2 was 4.0 decades off, too high in 8, and misses). About half of those references are our estimates from the dose that saturates a face, whereas the calculation is for its best site. The 12 chances that H₂ or CH₄ reacts at a collision with a metal were 1.6 decades off, too high in 12, which passes (rev-vdW-DF2 was 1.0 decades off, too high in 10, and passes). The 43 full layers' densities were 27% off, which misses. On metals the outcome was right for 42 of 43 molecules that react on heating, and 18 of 27 that leave whole, which misses. Another 5 of its slowest cases hadn't ended. No rate was checked for a precursor of Mo, Ru or Hf, on a native oxide, or for any precursor on a layer.", "In r²SCAN+rVV10, 39 bound states moved by 0.02 eV on average (1% of the binding), and by 0.2 eV at most. The tops of 34 fastest reactions moved by 0.11 eV (11% of the barrier): four were lower by 0.1 to 0.5 eV, and three were higher, the worst by 0.8 and 1.2 eV. Once a slower reaction's top fell by 0.5 eV, which made it the fastest. Both searches share their potentials and their rules for sites, so they can miss the same path.", "Outside the rates, energies are electronic ones, extrapolated to no smearing, with no zero-point, thermal or entropy terms and no spin–orbit coupling. They hold for this slab and coverage, and the slab's size wasn't varied for this case.", "The face is one ideal slab, without steps, defects or impurities other than any that its description names, and it carries one such molecule in each cell.", "These are calculated steps on ideal slabs, and no forecast of whether or where a film grows, even where the methods agree. A rule that we built on such steps called 22 of 50 published cases of selective deposition rightly (44%), where always saying “no selectivity” gets 25."], "doubts": ["A terminal OH can lean over to bridge two Hf at almost no change of energy, so an adsorbate can move it. On the like face of ZrO₂ every OH is bridging."], "binding": {"reference": "The binding counts from another form of the surface, 0.03 eV below the prepared one in r²SCAN+rVV10, which was met in this search, so that the surface's own rearrangement isn't taken for binding. “The surface alone” below is that form, whose levels and dipole can differ from the prepared one's.", "value": {"quantity": "adsorption energy, which is negative where it binds. With its sign turned it's the barrier to desorption, if none lies in the way of adsorption", "eV": {"r²SCAN+rVV10": -0.85, "HSE06-D3(BJ)": -0.97, "optB88-vdW": -0.83, "rev-vdW-DF2": -0.65, "ωB97M-V": -0.91}, "agreement": "The slab's 5 methods with dispersion agree on the sign, and span 0.32 eV, or 38% of r²SCAN+rVV10's value."}, "relaxed_poses_above_the_lowest_in_r²SCAN+rVV10_eV": "0.00, 0.02, 0.03, 0.06, 0.06, 0.10, 1.35. These are the relaxations' own energies, before any search for a lower magnetic state.", "held_by": "1 bond between its C and the face's Hf", "shortest_distances_Å": {"its C to the face's Hf": 2.87}, "states": {"the surface alone": {"bonded_neighbours_Å": {"Hf101": "O80 1.96, O111 2.04, O105 2.11, O95 2.12, O113 2.13, O89 2.28"}, "bader_charges_e": {"Hf101": 2.69}, "gap_eV": {"r²SCAN+rVV10": 4.83, "HSE06-D3(BJ)": 5.91}, "band_edges_from_the_vacuum_eV": {"r²SCAN+rVV10": {"highest_filled": -6.82, "lowest_empty": -1.99}, "HSE06-D3(BJ)": {"highest_filled": -7.52, "lowest_empty": -1.61}}, "dipole_e_Å": 0.14}, "the free molecule": {"bonded_neighbours_Å": {"Ru127": "10 C at 2.18 to 2.18", "C131": "H136 1.08, C130 1.43, C132 1.43, Ru127 2.18", "C132": "H137 1.08, C131 1.43, C128 1.43, Ru127 2.18"}, "bader_charges_e": {"Ru127": 0.66, "C131": -0.11, "C132": -0.11}, "homo_lumo_gap_eV": {"r²SCAN+rVV10": 4.29, "HSE06-D3(BJ)": 5.16}}, "the bound molecule": {"bonded_neighbours_Å": {"Hf101": "O80 2.00, O111 2.04, O113 2.12, O95 2.13, O105 2.13, O89 2.29, C131 2.87", "Ru127": "10 C at 2.17 to 2.18", "C131": "H136 1.08, C130 1.44, C132 1.44, Ru127 2.17, Hf101 2.87", "C132": "H137 1.08, C128 1.43, C131 1.44, Ru127 2.17"}, "bader_charges_e": {"Hf101": 2.69, "Ru127": 0.68, "C131": -0.24, "C132": -0.16, "sum over the atoms from the gas": 0.03}, "gap_eV": {"r²SCAN+rVV10": 3.16, "HSE06-D3(BJ)": 4.29}, "dipole_e_Å": 0.32}}, "vibrations": {"method": "r²SCAN+rVV10, harmonic, with imaginary wavenumbers written as negative", "moving_atoms": "C10H10Ru", "zero_point_energy_less_the_reactants_eV": 0.03, "wavenumbers_per_cm": [3241, 3238, 3233, 3228, 3227, 3213, 3212, 3211, 3208, 3185, 1435, 1434, 1431, 1420, 1382, 1379, 1360, 1350, 1273, 1266, 1121, 1110, 1075, 1068, 1064, 1054, 1017, 1015, 1004, 999, 935, 913, 895, 892, 873, 865, 850, 847, 844, 824, 823, 821, 817, 813, 612, 606, 601, 598, 467, 462, 404, 398, 381, 336, 164, 162, 69, 62, 56, 49, 30, 21, 17]}, "positions_Å": "O80 5.18 10.30 12.87; O89 3.03 10.99 14.14; O95 6.30 8.72 14.81; Hf101 5.15 10.51 14.86; O105 7.19 11.12 14.99; O111 4.77 12.50 15.11; O113 3.90 8.93 15.53; Ru127 5.02 10.63 19.83; C128 3.35 10.20 18.50; C129 4.10 9.00 18.70; C130 5.43 9.23 18.22; C131 5.49 10.56 17.71; C132 4.20 11.17 17.89; H133 2.31 10.35 18.75; H134 3.73 8.09 19.14; H135 6.25 8.53 18.22; H136 6.38 11.06 17.34; H137 3.94 12.19 17.63; C138 4.37 11.42 21.75; C139 5.22 12.38 21.11; C140 6.51 11.78 20.94; C141 6.45 10.45 21.46; C142 5.13 10.23 21.96; H143 3.34 11.57 22.02; H144 4.95 13.38 20.82; H145 7.37 12.24 20.48; H146 7.26 9.74 21.47; H147 4.77 9.32 22.42"}, "reactions": [{"sort": "exchange of its C₅H₅ with the face's O–H", "equation": "O–H* + RuCp₂ → O–Ru(C₅H₅)* + CpH (path 1 of 2)", "reacting_bonds": {"where_the_path's_search_began": "at an OH bonded to one Hf, with that group's own hydrogen", "bonds_to_form": ["H124–C139", "Ru127–O121"], "bonds_to_break": ["O121–H124"], "bonds_free_to_break_or_stay": ["Ru127–C138", "Ru127–C139", "Ru127–C140", "Ru127–C141", "Ru127–C142"]}, "outcome": "Two saddles were found on the path.", "doubts": ["Some of these results are doubtful; see the notes after them."], "reference": "Its energies count from the prepared surface, unlike the binding's. A barrier from the bound molecule, and the rates, take each state from its own form of the surface, and the plain difference of the two states' energies is 0.03 eV larger.", "values": [{"quantity": "barrier, from the bound molecule to the highest saddle", "eV": {"r²SCAN+rVV10": 2.08, "HSE06-D3(BJ)": 2.29, "optB88-vdW": 1.92, "rev-vdW-DF2": 2.0, "ωB97M-V": 2.57}, "agreement": "The slab's 5 methods with dispersion span 0.65 eV, or 31% of r²SCAN+rVV10's value."}, {"quantity": "energy of the highest saddle, from the reactants apart", "eV": {"r²SCAN+rVV10": 1.23, "HSE06-D3(BJ)": 1.33, "optB88-vdW": 1.09, "rev-vdW-DF2": 1.35, "ωB97M-V": 1.66}, "agreement": "The slab's 5 methods with dispersion agree on the sign, and span 0.57 eV, or 46% of r²SCAN+rVV10's value."}, {"quantity": "reaction energy with all the products on the surface, from the reactants apart", "eV": {"r²SCAN+rVV10": 0.58, "HSE06-D3(BJ)": 0.71, "optB88-vdW": 0.38, "rev-vdW-DF2": 0.66, "ωB97M-V": 0.92}, "agreement": "The slab's 5 methods with dispersion agree on the sign, and span 0.54 eV, or 93% of r²SCAN+rVV10's value."}, {"quantity": "reaction energy with the by-product in the gas, from the reactants apart", "eV": {"r²SCAN+rVV10": 1.12, "HSE06-D3(BJ)": 1.13, "optB88-vdW": 0.96, "rev-vdW-DF2": 1.19, "ωB97M-V": 1.28}, "agreement": "The slab's 5 methods with dispersion agree on the sign, and span 0.32 eV, or 29% of r²SCAN+rVV10's value."}, {"quantity": "desorption energy of the by-product, which includes the surface's relaxation afterwards, with no barrier searched for", "eV": {"r²SCAN+rVV10": 0.54, "HSE06-D3(BJ)": 0.42, "optB88-vdW": 0.59, "rev-vdW-DF2": 0.53, "ωB97M-V": 0.36}, "agreement": "The slab's 5 methods with dispersion agree on the sign, and span 0.23 eV, or 43% of r²SCAN+rVV10's value."}], "notes": ["Where two minima follow each other on the path, the saddle between them wasn't located. They can differ in conformation or in bonding."], "states": [{"state": "the path's start", "is": "a minimum", "energy_eV": -0.71, "lengths_Å": {"H124–C139": 4.11, "Ru127–O121": 4.39, "O121–H124": 0.96, "Ru127–C138": 2.18, "Ru127–C139": 2.18, "Ru127–C140": 2.18, "Ru127–C141": 2.18, "Ru127–C142": 2.18}, "bonded_neighbours_Å": {"O121": "H124 0.96, Hf97 2.20, Hf107 2.30", "H124": "O121 0.96", "Ru127": "10 C at 2.17 to 2.19", "C138": "H143 1.08, C142 1.43, C139 1.43, Ru127 2.18", "C139": "H144 1.08, C140 1.43, C138 1.43, Ru127 2.18", "C140": "H145 1.08, C139 1.43, C141 1.43, Ru127 2.18", "C141": "H146 1.08, C142 1.43, C140 1.43, Ru127 2.18", "C142": "H147 1.08, C138 1.43, C141 1.43, Ru127 2.18"}, "bader_charges_e": {"O121": -1.27, "H124": 0.56, "Ru127": 0.65, "C138": -0.13, "C139": -0.14, "C140": -0.11, "C141": -0.11, "C142": -0.1, "sum over the atoms from the gas": 0.01}, "gap_eV": {"r²SCAN+rVV10": 3.3, "HSE06-D3(BJ)": 4.46}, "dipole_e_Å": 0.42, "other_bonds_since_the_reactants": "Hf107–O121 formed"}, {"state": "intermediate 1", "is": "a minimum", "energy_eV": 0.71, "lengths_Å": {"H124–C139": 2.27, "Ru127–O121": 2.32, "O121–H124": 0.97, "Ru127–C138": 2.51, "Ru127–C139": 3.09, "Ru127–C140": 2.99, "Ru127–C141": 2.31, "Ru127–C142": 2.12}, "other_bonds_since_the_reactants": "Hf107–O121 formed"}, {"state": "saddle 1", "is": "a saddle", "energy_eV": 0.76, "lengths_Å": {"H124–C139": 2.31, "Ru127–O121": 2.23, "O121–H124": 0.97, "Ru127–C138": 2.7, "Ru127–C139": 3.25, "Ru127–C140": 3.08, "Ru127–C141": 2.33, "Ru127–C142": 2.16}, "angles_deg": {"O121–H124–C139": 130, "Ru127–C139–H124": 52, "H124–O121–Ru127": 99, "C138–Ru127–O121": 85, "C139–Ru127–O121": 64, "C140–Ru127–O121": 65, "C141–Ru127–O121": 89, "C142–Ru127–O121": 108}, "imaginary_wavenumber_per_cm": 38, "bonded_neighbours_Å": {"O121": "H124 0.97, Hf97 2.14, Ru127 2.23", "H124": "O121 0.97", "Ru127": "C129 2.09, C128 2.11, C130 2.13, C142 2.16, C132 2.20, C131 2.22, C141 2.33, O121 2.23", "C138": "H143 1.08, C142 1.42, C139 1.43", "C139": "H144 1.09, C140 1.39, C138 1.43", "C140": "H145 1.08, C139 1.39, C141 1.43", "C141": "H146 1.08, C140 1.43, C142 1.44, Ru127 2.33", "C142": "H147 1.08, C138 1.42, C141 1.44, Ru127 2.16"}, "bader_charges_e": {"O121": -1.27, "H124": 0.58, "Ru127": 0.72, "C138": -0.11, "C139": -0.09, "C140": -0.07, "C141": -0.14, "C142": -0.12}, "gap_eV": {"r²SCAN+rVV10": 2.16, "HSE06-D3(BJ)": 3.14}, "dipole_e_Å": 0.13}, {"state": "intermediate 2", "is": "a minimum", "energy_eV": 0.66, "lengths_Å": {"H124–C139": 2.29, "Ru127–O121": 2.13, "O121–H124": 0.97, "Ru127–C138": 2.83, "Ru127–C139": 3.39, "Ru127–C140": 3.18, "Ru127–C141": 2.39, "Ru127–C142": 2.19}}, {"state": "saddle 2", "is": "a saddle", "energy_eV": 1.23, "lengths_Å": {"H124–C139": 1.33, "Ru127–O121": 2.04, "O121–H124": 1.29, "Ru127–C138": 2.35, "Ru127–C139": 2.95, "Ru127–C140": 2.99, "Ru127–C141": 2.52, "Ru127–C142": 2.15}, "angles_deg": {"O121–H124–C139": 148, "Ru127–C139–H124": 58, "H124–O121–Ru127": 96, "C138–Ru127–O121": 80, "C139–Ru127–O121": 57, "C140–Ru127–O121": 69, "C141–Ru127–O121": 96, "C142–Ru127–O121": 110}, "imaginary_wavenumber_per_cm": 1122, "bonded_neighbours_Å": {"O121": "Hf97 1.97, Ru127 2.04", "H124": "C139 1.33", "Ru127": "O121 2.04, 8 C at 2.11 to 2.52", "C138": "H143 1.08, C142 1.42, C139 1.49, Ru127 2.35", "C139": "H144 1.10, H124 1.33, C140 1.46, C138 1.49", "C140": "H145 1.08, C141 1.38, C139 1.46", "C141": "H146 1.08, C140 1.38, C142 1.45, Ru127 2.52", "C142": "H147 1.08, C138 1.42, C141 1.45, Ru127 2.15"}, "bader_charges_e": {"O121": -1.18, "H124": 0.38, "Ru127": 0.85, "C138": -0.13, "C139": -0.21, "C140": -0.04, "C141": -0.1, "C142": -0.11}, "gap_eV": {"r²SCAN+rVV10": 2.12, "HSE06-D3(BJ)": 3.18}, "dipole_e_Å": 0.53}, {"state": "the path's end", "is": "a minimum", "energy_eV": 0.58, "lengths_Å": {"H124–C139": 1.09, "Ru127–O121": 2.07, "O121–H124": 2.15, "Ru127–C138": 2.23, "Ru127–C139": 2.73, "Ru127–C140": 2.25, "Ru127–C141": 2.15, "Ru127–C142": 2.14}, "bonded_neighbours_Å": {"O121": "Hf97 1.93, Ru127 2.07", "H124": "C139 1.09", "Ru127": "O121 2.07, 9 C at 2.14 to 2.25", "C138": "H143 1.08, C142 1.42, C139 1.51, Ru127 2.23", "C139": "H124 1.09, H144 1.10, C138 1.51, C140 1.51", "C140": "H145 1.08, C141 1.41, C139 1.51, Ru127 2.25", "C141": "H146 1.08, C140 1.41, C142 1.44, Ru127 2.15", "C142": "H147 1.08, C138 1.42, C141 1.44, Ru127 2.14"}, "bader_charges_e": {"O121": -1.19, "H124": -0.01, "Ru127": 0.94, "C138": -0.11, "C139": 0.08, "C140": -0.1, "C141": -0.1, "C142": -0.11}, "gap_eV": {"r²SCAN+rVV10": 2.78, "HSE06-D3(BJ)": 3.94}, "dipole_e_Å": 0.86}, {"state": "the surface after the step", "is": "a minimum", "lengths_Å": {"Ru127–O121": 1.96}, "bonded_neighbours_Å": {"O121": "Hf97 1.96, Ru127 1.96", "Ru127": "O121 1.96, O109 2.10, C128 2.11, C130 2.12, C129 2.13, C132 2.15, C131 2.19"}, "bader_charges_e": {"O121": -1.18, "Ru127": 0.78}, "gap_eV": {"r²SCAN+rVV10": 1.75, "HSE06-D3(BJ)": 3.06}, "band_edges_from_the_vacuum_eV": {"r²SCAN+rVV10": {"highest_filled": -4.44, "lowest_empty": -2.68}, "HSE06-D3(BJ)": {"highest_filled": -5.22, "lowest_empty": -2.16}}, "dipole_e_Å": 0.18, "other_bonds_since_the_reactants": "O109–Ru127 formed"}, {"state": "the leaving gas", "is": "a molecule of C₅H₆", "lengths_Å": {"H124–C139": 1.1}, "bonded_neighbours_Å": {"H124": "C139 1.10", "C138": "H143 1.08, C142 1.35, C139 1.50", "C139": "H124 1.10, H144 1.10, C140 1.50, C138 1.50", "C140": "H145 1.08, C141 1.35, C139 1.50", "C141": "H146 1.08, C140 1.35, C142 1.46", "C142": "H147 1.08, C138 1.35, C141 1.46"}, "bader_charges_e": {"H124": 0.03, "C138": -0.05, "C139": 0.02, "C140": -0.05, "C141": -0.04, "C142": -0.04}, "homo_lumo_gap_eV": {"r²SCAN+rVV10": 4.15, "HSE06-D3(BJ)": 5.0}}], "vibrations_at_its_top": {"method": "r²SCAN+rVV10, harmonic, with imaginary wavenumbers written as negative", "moving_atoms": "C10H11ORu", "zero_point_energy_less_the_reactants_eV": -0.12, "wavenumbers_per_cm": [3229, 3218, 3210, 3206, 3203, 3188, 3187, 3183, 3171, 3019, 1617, 1493, 1446, 1430, 1418, 1386, 1383, 1362, 1294, 1282, 1251, 1180, 1122, 1111, 1084, 1068, 1065, 1052, 1022, 1022, 1007, 951, 932, 927, 921, 911, 907, 872, 847, 840, 836, 831, 819, 804, 781, 773, 729, 679, 625, 592, 581, 487, 436, 422, 382, 331, 292, 225, 202, 153, 124, 118, 95, 78, 59, 49, 39, 28, -1126]}, "positions_Å": {"saddle 2": "Hf97 8.27 9.33 14.81; O121 8.00 9.48 16.75; H124 6.84 10.02 16.89; Ru127 8.15 8.80 18.67; C128 8.52 7.03 19.74; C129 9.05 8.11 20.51; C130 10.07 8.75 19.73; C131 10.19 8.06 18.50; C132 9.22 6.99 18.48; H133 7.75 6.34 20.05; H134 8.73 8.41 21.49; H135 10.62 9.63 20.01; H136 10.85 8.34 17.69; H137 9.10 6.25 17.70; C138 5.82 9.07 18.51; C139 5.81 10.31 17.68; C140 6.49 11.29 18.52; C141 6.88 10.71 19.71; C142 6.39 9.35 19.77; H143 5.20 8.21 18.30; H144 4.84 10.61 17.27; H145 6.74 12.29 18.18; H146 7.44 11.21 20.50; H147 6.27 8.77 20.68", "the surface after the step": "Hf97 8.22 9.30 14.81; O109 10.36 8.96 15.38; O121 8.14 8.83 16.71; Ru127 9.92 8.28 17.32; C128 9.91 6.59 18.59; C129 9.71 7.75 19.38; C130 10.87 8.59 19.19; C131 11.81 7.91 18.36; C132 11.21 6.68 17.96; H133 9.21 5.77 18.45; H134 8.83 7.99 19.96; H135 11.00 9.58 19.61; H136 12.76 8.29 18.02; H137 11.72 5.91 17.39"}, "notes_on_the_results": {"doubts": ["Intermediate 1 lies 1.42 eV above the path's start. No path up to it was converged, so a higher saddle may lie there."]}}, {"sort": "scission of its Ru–C₅H₅ bond", "equation": "RuCp₂ → Ru(C₅H₅)* + C₅H₅*", "reacting_bonds": {"where_the_path's_search_began": "with the molecule's Ru brought to an OH bonded to one Hf, and its C to a Hf atom bonded to six O", "bonds_to_form": ["Ru127–O121", "C128–Hf100"], "bonds_to_break": ["Ru127–C128", "Ru127–C129", "Ru127–C130", "Ru127–C131", "Ru127–C132"]}, "outcome": "Two saddles were found on the path. The product has a lower form, which a learned potential found and DFT relaxed, and the way to it wasn't calculated. The reaction energy is that form's.", "reference": "Its energies count from the prepared surface, unlike the binding's. A barrier from the bound molecule, and the rates, take each state from its own form of the surface, and the plain difference of the two states' energies is 0.03 eV larger.", "values": [{"quantity": "barrier, from the bound molecule to the highest saddle", "eV": {"r²SCAN+rVV10": 1.99, "HSE06-D3(BJ)": 2.08, "optB88-vdW": 1.95, "rev-vdW-DF2": 2.1, "ωB97M-V": 2.16}, "agreement": "The slab's 5 methods with dispersion span 0.21 eV, or 11% of r²SCAN+rVV10's value."}, {"quantity": "energy of the highest saddle, from the reactants apart", "eV": {"r²SCAN+rVV10": 1.14, "HSE06-D3(BJ)": 1.12, "optB88-vdW": 1.11, "rev-vdW-DF2": 1.45, "ωB97M-V": 1.24}, "agreement": "The slab's 5 methods with dispersion agree on the sign, and span 0.34 eV, or 30% of r²SCAN+rVV10's value."}, {"quantity": "reaction energy with all the products on the surface, from the reactants apart", "eV": {"r²SCAN+rVV10": 0.67, "HSE06-D3(BJ)": 0.63, "optB88-vdW": 0.69, "rev-vdW-DF2": 1.03, "ωB97M-V": 0.78}, "agreement": "The slab's 5 methods with dispersion agree on the sign, and span 0.40 eV, or 60% of r²SCAN+rVV10's value."}], "notes": ["Where two minima follow each other on the path, the saddle between them wasn't located. They can differ in conformation or in bonding."], "states": [{"state": "saddle 2", "is": "a saddle", "energy_eV": 1.14, "lengths_Å": {"Ru127–O121": 2.13, "C128–Hf100": 3.31, "Ru127–C128": 3.96, "Ru127–C129": 3.38, "Ru127–C130": 2.39, "Ru127–C131": 2.67, "Ru127–C132": 3.61}, "angles_deg": {"C128–Ru127–O121": 56, "C129–Ru127–O121": 71, "C130–Ru127–O121": 87, "C131–Ru127–O121": 74, "C132–Ru127–O121": 56, "Ru127–C128–Hf100": 104}, "imaginary_wavenumber_per_cm": 58, "bonded_neighbours_Å": {"Hf100": "O79 1.99, O109 2.11, O103 2.11, O94 2.12, O112 2.13, O88 2.24", "O121": "H124 0.98, Hf97 2.08, Ru127 2.13", "Ru127": "C139 2.09, C140 2.10, C141 2.14, C138 2.15, C142 2.16, C130 2.39, O121 2.13, Hf101 3.45", "C128": "H133 1.09, C129 1.39, C132 1.42", "C129": "H134 1.08, C128 1.39, C130 1.44", "C130": "H135 1.08, C131 1.44, C129 1.44, Ru127 2.39", "C131": "H136 1.08, C132 1.40, C130 1.44", "C132": "H137 1.08, C131 1.40, C128 1.42"}, "bader_charges_e": {"Hf100": 2.7, "O121": -1.25, "Ru127": 0.77, "C128": -0.09, "C129": -0.12, "C130": -0.19, "C131": -0.09, "C132": -0.1, "sum over the atoms from the gas": 0.0}, "gap_eV": {"r²SCAN+rVV10": 2.14, "HSE06-D3(BJ)": 3.1}, "dipole_e_Å": 0.14, "other_bonds_since_the_reactants": "Hf101–Ru127 formed"}, {"state": "the settled product", "bonded_neighbours_Å": {"Hf100": "O103 2.11, O109 2.14, O112 2.15, O79 2.17, O94 2.17, O88 2.28, C128 2.46", "O121": "H124 0.99, Hf97 2.05, Ru127 2.07", "Ru127": "O121 2.07, O95 2.21, O115 2.27, C138 2.11, C139 2.12, C140 2.13, C142 2.13, C141 2.17", "C128": "H133 1.09, C132 1.43, C129 1.44, Hf100 2.46", "C129": "H134 1.08, C130 1.39, C128 1.44", "C130": "H135 1.08, C129 1.39, C131 1.42", "C131": "H136 1.08, C132 1.38, C130 1.42", "C132": "H137 1.08, C131 1.38, C128 1.43"}, "bader_charges_e": {"Hf100": 2.69, "O121": -1.25, "Ru127": 0.85, "C128": -0.32, "C129": -0.11, "C130": -0.12, "C131": -0.07, "C132": -0.04}, "gap_eV": {"r²SCAN+rVV10": 2.16, "HSE06-D3(BJ)": 3.1}, "dipole_e_Å": 0.01}]}, {"sort": "exchange of its C₅H₅ with the face's O–H", "equation": "O–H* + RuCp₂ → O–Ru(C₅H₅)* + CpH (path 2 of 2)", "reacting_bonds": {"where_the_path's_search_began": "at an OH bonded to two Hf, with that group's own hydrogen, from a start that also touches an O atom bonded to three Hf", "bonds_to_form": ["H118–C138", "Ru127–O115"], "bonds_to_break": ["O115–H118"], "pairs_that_the_search_drew_together": ["Ru127–O95"], "bonds_free_to_break_or_stay": ["Ru127–C138", "Ru127–C139", "Ru127–C140", "Ru127–C141", "Ru127–C142"]}, "outcome": "One saddle was found on the path. The product has a lower form, which a learned potential found and DFT relaxed, and the way to it wasn't calculated.", "doubts": ["Its rate, and any one energy for its whole equation, let the by-product leave as the product takes its settled form, which has more bonds to the face. No barrier to that was searched for, so the rate is an upper limit."], "reference": "Its energies count from another form of the surface, 0.03 eV below the prepared one in r²SCAN+rVV10.", "values": [{"quantity": "barrier, from the bound molecule to the highest saddle", "eV": {"r²SCAN+rVV10": 1.96, "HSE06-D3(BJ)": 2.11, "optB88-vdW": 1.74, "rev-vdW-DF2": 1.81, "ωB97M-V": 2.28}, "agreement": "The slab's 5 methods with dispersion span 0.54 eV, or 28% of r²SCAN+rVV10's value."}, {"quantity": "energy of the highest saddle, from the reactants apart", "eV": {"r²SCAN+rVV10": 1.11, "HSE06-D3(BJ)": 1.15, "optB88-vdW": 0.9, "rev-vdW-DF2": 1.16, "ωB97M-V": 1.36}, "agreement": "The slab's 5 methods with dispersion agree on the sign, and span 0.46 eV, or 41% of r²SCAN+rVV10's value."}, {"quantity": "reaction energy with all the products on the surface, from the reactants apart", "eV": {"r²SCAN+rVV10": 0.55, "HSE06-D3(BJ)": 0.63, "optB88-vdW": 0.41, "rev-vdW-DF2": 0.7, "ωB97M-V": 0.81}, "agreement": "The slab's 5 methods with dispersion agree on the sign, and span 0.40 eV, or 73% of r²SCAN+rVV10's value."}, {"quantity": "reaction energy with the by-product in the gas, from the reactants apart", "eV": {"r²SCAN+rVV10": 2.17, "HSE06-D3(BJ)": 2.14, "optB88-vdW": 1.86, "rev-vdW-DF2": 2.11, "ωB97M-V": 2.25}, "agreement": "The slab's 5 methods with dispersion agree on the sign, and span 0.39 eV, or 18% of r²SCAN+rVV10's value."}, {"quantity": "the same, with the product in its settled form", "eV": {"r²SCAN+rVV10": 0.76, "HSE06-D3(BJ)": 0.75, "optB88-vdW": 0.69, "rev-vdW-DF2": 0.9, "ωB97M-V": 0.84}, "agreement": "The slab's 5 methods with dispersion agree on the sign, and span 0.21 eV, or 28% of r²SCAN+rVV10's value."}, {"quantity": "desorption energy of the by-product, which includes the surface's relaxation afterwards, with no barrier searched for", "eV": {"r²SCAN+rVV10": 1.62, "HSE06-D3(BJ)": 1.51, "optB88-vdW": 1.45, "rev-vdW-DF2": 1.41, "ωB97M-V": 1.45}, "agreement": "The slab's 5 methods with dispersion agree on the sign, and span 0.21 eV, or 13% of r²SCAN+rVV10's value."}], "states": [{"state": "the saddle", "is": "a saddle", "energy_eV": 1.11, "lengths_Å": {"H118–C138": 1.13, "Ru127–O115": 2.94, "O115–H118": 1.85, "Ru127–O95": 4.77, "Ru127–C138": 2.41, "Ru127–C139": 2.21, "Ru127–C140": 2.19, "Ru127–C141": 2.19, "Ru127–C142": 2.22}, "angles_deg": {"O115–H118–C138": 162, "Ru127–C138–H118": 77, "H118–O115–Ru127": 55, "C138–Ru127–O115": 66, "C139–Ru127–O115": 88, "C140–Ru127–O115": 124, "C141–Ru127–O115": 124, "C142–Ru127–O115": 88}, "imaginary_wavenumber_per_cm": 89, "bonded_neighbours_Å": {"O95": "Hf97 2.06, Hf108 2.15, Hf101 2.16", "O115": "Hf108 2.02, Hf92 2.03", "H118": "C138 1.13", "Ru127": "10 C at 2.12 to 2.41", "C138": "H143 1.11, H118 1.13, C142 1.50, C139 1.50, Ru127 2.41", "C139": "H144 1.08, C140 1.40, C138 1.50, Ru127 2.21", "C140": "H145 1.08, C139 1.40, C141 1.44, Ru127 2.19", "C141": "H146 1.08, C142 1.40, C140 1.44, Ru127 2.19", "C142": "H147 1.08, C141 1.40, C138 1.50, Ru127 2.22"}, "bader_charges_e": {"O95": -1.36, "O115": -1.28, "H118": 0.17, "Ru127": 0.79, "C138": -0.12, "C139": -0.11, "C140": -0.09, "C141": -0.09, "C142": -0.11}, "gap_eV": {"r²SCAN+rVV10": 2.39, "HSE06-D3(BJ)": 3.5}, "dipole_e_Å": 1.35}, {"state": "the path's end", "is": "a minimum", "energy_eV": 0.55, "lengths_Å": {"H118–C138": 1.09, "Ru127–O115": 2.21, "O115–H118": 2.2, "Ru127–O95": 4.29, "Ru127–C138": 2.73, "Ru127–C139": 2.22, "Ru127–C140": 2.14, "Ru127–C141": 2.17, "Ru127–C142": 2.28}, "bonded_neighbours_Å": {"O95": "Hf97 2.07, Hf108 2.13, Hf101 2.17", "O115": "Hf108 2.07, Hf92 2.11, Ru127 2.21", "H118": "C138 1.09", "Ru127": "9 C at 2.14 to 2.28, O115 2.21", "C138": "H118 1.09, H143 1.10, C139 1.51, C142 1.51", "C139": "H144 1.08, C140 1.41, C138 1.51, Ru127 2.22", "C140": "H145 1.08, C139 1.41, C141 1.44, Ru127 2.14", "C141": "H146 1.08, C142 1.40, C140 1.44, Ru127 2.17", "C142": "H147 1.08, C141 1.40, C138 1.51, Ru127 2.28"}, "bader_charges_e": {"O95": -1.35, "O115": -1.26, "H118": -0.01, "Ru127": 0.88, "C138": 0.06, "C139": -0.11, "C140": -0.1, "C141": -0.1, "C142": -0.1}, "gap_eV": {"r²SCAN+rVV10": 2.9, "HSE06-D3(BJ)": 4.03}, "dipole_e_Å": 1.08}, {"state": "the surface after the step", "is": "a minimum", "lengths_Å": {"Ru127–O115": 1.91, "Ru127–O95": 4.21}, "bonded_neighbours_Å": {"O95": "Hf97 2.07, Hf108 2.14, Hf101 2.17", "O115": "Ru127 1.91, Hf108 2.12, Hf92 2.14", "Ru127": "O115 1.91, C128 2.09, C129 2.09, C132 2.12, C130 2.13, C131 2.15"}, "bader_charges_e": {"O95": -1.35, "O115": -1.26, "Ru127": 0.75}, "gap_eV": {"r²SCAN+rVV10": 2.11, "HSE06-D3(BJ)": 3.33}, "band_edges_from_the_vacuum_eV": {"r²SCAN+rVV10": {"highest_filled": -4.8, "lowest_empty": -2.69}, "HSE06-D3(BJ)": {"highest_filled": -5.45, "lowest_empty": -2.12}}, "dipole_e_Å": 0.57}, {"state": "the settled product", "bonded_neighbours_Å": {"O95": "Hf97 2.06, Hf108 2.09, Hf101 2.17", "O115": "Hf108 2.04, Hf92 2.06, Ru127 2.10", "Ru127": "O115 2.10, O110 2.19, O104 2.24, C130 2.13, C131 2.14, C132 2.14, C129 2.14, C128 2.15"}, "bader_charges_e": {"O95": -1.35, "O115": -1.25, "Ru127": 0.8}, "gap_eV": {"r²SCAN+rVV10": 3.06, "HSE06-D3(BJ)": 4.24}, "dipole_e_Å": 0.29}]}], "rates": {"about": "Rates are by transition-state theory, from each named method's energies on r²SCAN+rVV10's structures, with a value for each temperature. The spread is the range of the methods' logarithms. rev-vdW-DF2 and optB88-vdW are close kin, so their agreement shows little. Gases are ideal, with their translation, rigid rotation, symmetry number and spin. Calculated vibrations are r²SCAN+rVV10's harmonic ones, of the whole molecule and of the surface's light atoms that it engages. A small imaginary one counts as real, and any under 50 cm⁻¹ is raised to that. Estimated vibrations come from a rule of ours, which turns a gas's rigid motions into soft vibrations and is fitted to calculated ones, so their prefactors are only typical ones. On 919 calculated states, most of them outside that fit, it misses the free energy's thermal part by 12% on average (about 13-fold in a rate at 280 °C), and by far more with bulky ligands, so it's shifted to match a like calculated state where there is one. Every site is taken to cover 0.2 nm², to match the calculated one, to ignore its neighbours and to trap each molecule that strikes it while it's empty. Desorption follows from that by detailed balance. “At once” marks a constant over kT/h, about 10¹³ s⁻¹, where this theory fails and no spread is given. A reaction's rate is how fast an unreacted site is converted for good, if that were its only reaction. A product can fall back until its by-product leaves, or until a further step uses it up, which is assumed to take a second. Only the time that a site spends unreacted is counted, so a rate can exceed that step's. The rate includes the wait for a molecule, so it can't exceed the collisions, and methods that all reach that limit may still differ on the barrier. Tunnelling, other conformers and a weakly bound molecule's free gliding are left out, so the spread isn't the whole error. These are single steps on an ideal face, and not rates of growth.", "celsius": [150, 250, 350, 450], "gas_pressure_Pa": 10, "log10_collisions_with_a_site_per_second": [4.2, 4.2, 4.1, 4.1], "the_whole_molecule": {"vibrations": "calculated", "entropy_of_adsorption_J_per_mol_K_at_250_C_and_1_bar": -160, "desorption": {"log10_prefactor_per_second_at_250_C": 16.3, "arrhenius_activation_energy_eV_at_250_C": {"r²SCAN+rVV10": 0.73, "rev-vdW-DF2": 0.54, "optB88-vdW": 0.72, "HSE06-D3(BJ)": 0.85, "ωB97M-V": 0.8}, "log10_rate_constant_per_second": {"r²SCAN+rVV10": [7.6, 9.3, 10.4, 11.2], "rev-vdW-DF2": [9.9, 11.2, 12.0, 12.5], "optB88-vdW": [7.8, 9.4, 10.5, 11.3], "HSE06-D3(BJ)": [6.2, 8.1, 9.4, 10.4], "ωB97M-V": [6.8, 8.6, 9.9, 10.7], "spread": [3.7, 3.1, 2.6, 2.1]}}, "log10_share_of_sites_taken_if_it_did_not_react": {"r²SCAN+rVV10": [-3.4, -5.1, -6.3, -7.1], "rev-vdW-DF2": [-5.7, -7.0, -7.8, -8.4], "optB88-vdW": [-3.5, -5.2, -6.4, -7.2], "HSE06-D3(BJ)": [-1.9, -4.0, -5.3, -6.2], "ωB97M-V": [-2.6, -4.5, -5.7, -6.6], "spread": [3.8, 3.0, 2.5, 2.2]}}, "reactions": [{"equation": "O–H* + RuCp₂ → O–Ru(C₅H₅)* + CpH (path 1 of 2)", "vibrations": "calculated", "over_its_transition_state_from_the_bound_molecule": {"log10_prefactor_per_second_at_250_C": 12.5, "arrhenius_activation_energy_eV_at_250_C": {"r²SCAN+rVV10": 1.94, "rev-vdW-DF2": 1.86, "optB88-vdW": 1.78, "HSE06-D3(BJ)": 2.16, "ωB97M-V": 2.43}, "log10_rate_constant_per_second": {"r²SCAN+rVV10": [-10.6, -6.2, -3.2, -1.0], "rev-vdW-DF2": [-9.7, -5.4, -2.5, -0.4], "optB88-vdW": [-8.7, -4.6, -1.9, 0.1], "HSE06-D3(BJ)": [-13.1, -8.2, -4.9, -2.5], "ωB97M-V": [-16.4, -10.9, -7.1, -4.4], "spread": [7.7, 6.3, 5.2, 4.5]}}, "log10_reverse_rate_constant_per_second": {"r²SCAN+rVV10": [7.4, 8.6, 9.4, 10.0], "rev-vdW-DF2": [6.9, 8.2, 9.1, 9.8], "optB88-vdW": [6.7, 8.1, 9.0, 9.6], "HSE06-D3(BJ)": [7.8, 8.9, 9.7, 10.3], "ωB97M-V": [6.5, 7.8, 8.8, 9.5], "spread": [1.3, 1.1, 0.9, 0.8]}, "desorption_of_its_by_product": {"log10_rate_constant_per_second": {"r²SCAN+rVV10": ["at once", "at once", "at once", "at once"], "rev-vdW-DF2": ["at once", "at once", "at once", "at once"], "optB88-vdW": [12.4, "at once", "at once", "at once"], "HSE06-D3(BJ)": ["at once", "at once", "at once", "at once"], "ωB97M-V": ["at once", "at once", "at once", "at once"]}}, "log10_chance_that_a_colliding_molecule_reacts_before_it_leaves": {"r²SCAN+rVV10": [-18.2, -15.4, -13.6, -12.2], "rev-vdW-DF2": [-19.6, -16.6, -14.5, -13.0], "optB88-vdW": [-16.4, -14.0, -12.4, -11.2], "HSE06-D3(BJ)": [-19.3, -16.3, -14.3, -12.8], "ωB97M-V": [-23.2, -19.5, -17.0, -15.1], "spread": [6.8, 5.5, 4.6, 3.9]}, "log10_rate_per_site_per_second_if_it_were_the_only_reaction": {"r²SCAN+rVV10": [-13.9, -11.3, -9.4, -8.1], "rev-vdW-DF2": [-15.3, -12.4, -10.4, -8.9], "optB88-vdW": [-12.2, -9.9, -8.2, -7.0], "HSE06-D3(BJ)": [-15.1, -12.2, -10.2, -8.7], "ωB97M-V": [-19.0, -15.3, -12.8, -11.0], "spread": [6.8, 5.4, 4.6, 4.0]}}, {"equation": "RuCp₂ → Ru(C₅H₅)* + C₅H₅*", "note": "By r²SCAN+rVV10 at 150 °C its product mostly falls back, so its rate rests on the assumed further step, and would be higher if that is quicker.", "vibrations": "calculated and estimated", "over_its_transition_state_from_the_bound_molecule": {"log10_prefactor_per_second_at_250_C": 12.5, "log10_rate_constant_per_second": {"r²SCAN+rVV10": [-10.1, -5.8, -2.8, -0.7], "rev-vdW-DF2": [-11.5, -6.9, -3.8, -1.5], "optB88-vdW": [-9.6, -5.4, -2.5, -0.4], "HSE06-D3(BJ)": [-11.2, -6.7, -3.6, -1.4], "ωB97M-V": [-12.1, -7.4, -4.2, -1.9], "spread": [2.5, 2.0, 1.7, 1.5]}}, "log10_rate_per_site_per_second_if_it_were_the_only_reaction": {"r²SCAN+rVV10": [-20.4, -19.0, -18.0, -17.3], "rev-vdW-DF2": [-24.7, -22.5, -20.9, -19.8], "optB88-vdW": [-20.6, -19.2, -18.2, -17.4], "HSE06-D3(BJ)": [-20.0, -18.6, -17.7, -17.0], "ωB97M-V": [-21.7, -20.0, -18.9, -18.0], "spread": [4.7, 3.9, 3.2, 2.8]}}, {"equation": "O–H* + RuCp₂ → O–Ru(C₅H₅)* + CpH (path 2 of 2)", "vibrations": "calculated", "over_its_transition_state_from_the_bound_molecule": {"log10_prefactor_per_second_at_250_C": 12.1, "arrhenius_activation_energy_eV_at_250_C": {"r²SCAN+rVV10": 1.9, "rev-vdW-DF2": 1.76, "optB88-vdW": 1.68, "HSE06-D3(BJ)": 2.06, "ωB97M-V": 2.22}, "log10_rate_constant_per_second": {"r²SCAN+rVV10": [-10.6, -6.2, -3.3, -1.2], "rev-vdW-DF2": [-8.9, -4.9, -2.2, -0.2], "optB88-vdW": [-8.0, -4.1, -1.5, 0.3], "HSE06-D3(BJ)": [-12.5, -7.8, -4.6, -2.3], "ωB97M-V": [-14.4, -9.3, -5.9, -3.4], "spread": [6.4, 5.2, 4.4, 3.7]}}, "log10_reverse_rate_constant_per_second": {"r²SCAN+rVV10": [7.6, 8.7, 9.5, 10.1], "rev-vdW-DF2": [8.8, 9.7, 10.3, 10.8], "optB88-vdW": [8.4, 9.4, 10.1, 10.6], "HSE06-D3(BJ)": [8.1, 9.1, 9.9, 10.4], "ωB97M-V": [7.6, 8.8, 9.5, 10.1], "spread": [1.2, 1.0, 0.8, 0.7]}, "log10_chance_that_a_colliding_molecule_reacts_before_it_leaves": {"r²SCAN+rVV10": [-18.2, -15.5, -13.7, -12.4], "rev-vdW-DF2": [-18.8, -16.0, -14.1, -12.8], "optB88-vdW": [-15.7, -13.5, -12.0, -10.9], "HSE06-D3(BJ)": [-18.6, -15.9, -14.0, -12.7], "ωB97M-V": [-21.2, -18.0, -15.8, -14.2], "spread": [5.5, 4.5, 3.8, 3.3]}, "log10_rate_per_site_per_second_if_it_were_the_only_reaction": {"r²SCAN+rVV10": [-13.9, -11.3, -9.6, -8.3], "rev-vdW-DF2": [-14.6, -11.9, -10.0, -8.6], "optB88-vdW": [-11.5, -9.4, -7.9, -6.8], "HSE06-D3(BJ)": [-14.4, -11.7, -9.9, -8.5], "ωB97M-V": [-17.0, -13.8, -11.6, -10.0], "spread": [5.5, 4.4, 3.7, 3.2]}}]}, "run_times": ["placing of the adsorbate's starts, by geometry alone: 6 s on 4 vCPUs (AMD EPYC).", "relaxations with a learned potential, and not DFT, 2 runs (147 atoms): 1 to 43 s each on one shared H100.", "anneals by molecular dynamics, and relaxations with a learned potential, and not DFT, 4 runs (136 to 147 atoms): 36 to 62 s each on one shared H100.", "search for poses with the learned potential PET-MAD-S 1.6.0 and D3 (147 atoms): 2,795 s on 16 vCPUs (AMD EPYC).", "r²SCAN+rVV10 relaxation, with the learned potential PET-MAD choosing the steps, 16 runs (126 to 147 atoms): 64 to 1,185 s each on 16 vCPUs (AMD EPYC, Intel Xeon).", "r²SCAN+rVV10 single point, with a search for lower electronic states, 25 runs (126 to 147 atoms): 130 to 1,053 s each on 16 vCPUs (AMD EPYC, Intel Xeon).", "r²SCAN+rVV10 relaxation of a molecule in the DFT code, with the learned potential PET-MAD choosing the steps, 3 runs (11 to 21 atoms): 28 to 35 s each on 8 vCPUs (AMD EPYC, Intel Xeon).", "r²SCAN+rVV10 single point of a molecule in the DFT code, with a search for lower electronic states, 3 runs (11 to 21 atoms): 36 to 69 s each on 8 vCPUs (AMD EPYC, Intel Xeon).", "search for the step's paths with the learned potential PET-MAD and D3(BJ), 2 runs (147 atoms): 8,963 to 10,574 s each on 16 vCPUs (AMD EPYC, Intel Xeon).", "first guesses at the step's saddles with the learned potential PET-MAD and D3(BJ), 2 runs (147 atoms): 812 to 1,244 s each on 16 vCPUs (AMD EPYC).", "searches for saddles and their ends with a learned potential, and not DFT, 6 runs (147 atoms): 21 to 684 s each on one shared H100.", "turning groups about their bonds, with no energies, 2 runs: 3 to 4 s each on 4 vCPUs (Intel Xeon).", "checks of the proposed structures with the learned potential PET-MAD and D3(BJ), 2 runs (147 atoms): 345 to 916 s each on 8 vCPUs (AMD EPYC, Intel Xeon).", "r²SCAN+rVV10 search for saddles and their ends in the DFT code, with the learned potential PET-MAD choosing the steps, 3 runs (147 atoms): 2,801 to 8,570 s each on 32 vCPUs (AMD EPYC, Intel Xeon).", "rev-vdW-DF2 single point, with a search for lower electronic states, 6 runs (126 to 147 atoms): 81 to 247 s each on 16 vCPUs (Intel Xeon).", "optB88-vdW single point, with a search for lower electronic states, 6 runs (126 to 147 atoms): 58 to 358 s each on 16 vCPUs (AMD EPYC, Intel Xeon).", "HSE06-D3(BJ) single point, with a search for lower electronic states, 6 runs (126 to 147 atoms): 504 to 1,312 s each on 16 vCPUs (AMD EPYC, Intel Xeon).", "ωB97M-V single point, with a search for lower electronic states, 5 runs (126 to 147 atoms): 2,040 to 9,930 s each on 16 vCPUs (AMD EPYC, Intel Xeon).", "rev-vdW-DF2 single point of a molecule in the DFT code, with a search for lower electronic states, 3 runs (11 to 21 atoms): 17 to 24 s each on 8 vCPUs (AMD EPYC).", "optB88-vdW single point of a molecule in the DFT code, with a search for lower electronic states, 3 runs (11 to 21 atoms): 17 to 75 s each on 8 vCPUs (AMD EPYC, Intel Xeon).", "HSE06-D3(BJ) single point of a molecule in the DFT code, with a search for lower electronic states (21 atoms): 12 s on one H200.", "ωB97M-V single point of a molecule in the DFT code, with a search for lower electronic states (21 atoms): 16 s on one H200.", "rev-vdW-DF2 single points on 4 structures in the DFT code, with a search for lower electronic states, 2 runs (147 atoms): 412 to 604 s each on 16 vCPUs (AMD EPYC, Intel Xeon).", "optB88-vdW single points on 4 structures in the DFT code, with a search for lower electronic states, 2 runs (147 atoms): 370 to 726 s each on 16 vCPUs (AMD EPYC).", "HSE06-D3(BJ) single points on 4 structures in the DFT code, with a search for lower electronic states, 2 runs (147 atoms): 3,446 to 3,604 s each on 16 vCPUs (AMD EPYC).", "a run of the DFT code that needed more memory, 4 runs (136 to 147 atoms): 1,229 to 5,474 s each on 16 vCPUs (AMD EPYC).", "ωB97M-V single points on 4 structures in the DFT code, with a search for lower electronic states, 2 runs (147 atoms): 14,423 to 21,797 s each on 32 vCPUs (Intel Xeon).", "ωB97M-V single point, with a search for lower electronic states (136 atoms): 3,972 s on 32 vCPUs (Intel Xeon).", "HSE06-D3(BJ) single point of a molecule in the DFT code, with a search for lower electronic states, 2 runs (11 atoms): 22 to 96 s each on 8 vCPUs (AMD EPYC, Intel Xeon).", "ωB97M-V single point of a molecule in the DFT code, with a search for lower electronic states, 2 runs (11 atoms): 62 to 64 s each on 8 vCPUs (AMD EPYC).", "r²SCAN+rVV10 search for saddles and their ends in the DFT code, with the learned potential PET-MAD choosing the steps, 2 runs (147 atoms): 4,444 to 6,033 s each on 16 vCPUs (AMD EPYC, Intel Xeon).", "rev-vdW-DF2 single points on 5 structures in the DFT code, with a search for lower electronic states (147 atoms): 1,066 s on 16 vCPUs (Intel Xeon).", "optB88-vdW single points on 5 structures in the DFT code, with a search for lower electronic states (147 atoms): 739 s on 16 vCPUs (Intel Xeon).", "HSE06-D3(BJ) single points on 5 structures in the DFT code, with a search for lower electronic states (147 atoms): 7,006 s on 16 vCPUs (Intel Xeon).", "ωB97M-V single points on 5 structures in the DFT code, with a search for lower electronic states (147 atoms): 7,072 s on 32 vCPUs (AMD EPYC).", "r²SCAN+rVV10 force constants by finite differences in the DFT code, 17 runs (126 to 147 atoms): 237 to 3,956 s each on 16 vCPUs (AMD EPYC, Intel Xeon).", "r²SCAN+rVV10 force constants by finite differences in the DFT code, 3 runs (11 to 21 atoms): 225 to 819 s each on 8 vCPUs (AMD EPYC)."]}